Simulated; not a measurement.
{"formula": "CaY6Te8", "space_group": "Fm-3m", "property": "relaxed structure and formation energy", "method": {"name": "r²SCAN+rVV10", "program": "dft", "known_error": "On compounds with a large volume per atom in our tests, it missed measured formation enthalpies by 0.06 eV per atom and volumes by 1.7% on average. Its competing phases and elements may have used any of our builds. Put on one zero, their energies agreed within 0.13 meV per atom in nine of ten, but about one magnetic run in fifty ended in another state."}, "notes": ["A learned potential took the relaxation's first steps, and DFT finished it. No distortion of lower symmetry was looked for, except any that an order of spins or orbitals brings, so the crystal may be unstable against one.", "The values with spin–orbit coupling rest on a further run, with no atom moved. All the others leave it out.", "The hull is built from a list of measured and predicted phases of these elements, in the same method. Most of those were relaxed by a learned potential and then loosely by DFT, which in a few left the potential's cell as it was.", "In our tests the cohesive energies of 22 transition metals missed by 0.4 eV per atom on average, and a compound carries its elements' errors in proportion.", "The states at the Fermi level are averaged over about 0.1 eV.", "A label such as Te1 counts that element's sites, in the structure's order.", "The formation energy is relative to fcc Ca, hcp Y (ferromagnetic in r²SCAN+rVV10, unlike the real metal; the moments lower that metal by about 40 meV per Y atom) and trigonal Te.", "Our list of phases has no other structure of this formula, so none was compared."], "values": {"formation_energy_eV_per_atom": -1.663, "energy_above_hull_meV_per_atom": 24, "cohesive_energy_eV_per_atom": 4.88, "band_gap_eV": 0.0, "states_at_fermi_level_per_eV_per_atom": 0.32, "unenhanced_sommerfeld_coefficient_mJ_per_K2_per_mol_of_atoms": 0.75, "density_g_per_cm3": 5.74, "volume_Å3_per_atom": 30.74, "magnetic_order": "none", "formation_energy_with_spin_orbit_eV_per_atom": -1.654, "band_gap_with_spin_orbit_eV": 0.0, "states_at_fermi_level_with_spin_orbit_per_eV_per_atom": 0.32, "dimensions_of_bonding": 3, "is_polar": false, "nearest_neighbours_Å": {"Y–Te": 3.07, "Ca–Te": 3.15}, "neighbours": {"Ca": "6 Te at 3.15 Å [CaTe₆ octahedron]", "Y": "6 Te at 3.07 Å [YTe₆ octahedron]", "Te1": "6 Y at 3.07 Å", "Te2": "4 Y at 3.07 Å and 1 Ca at 3.15 Å"}, "lowest_mixture_of_other_formulas": [{"formula": "Y5Te6", "space_group": "C2/m", "share_of_atoms": 0.733, "formation_energy_eV_per_atom": -1.663, "structure_is_from": "Alexandria"}, {"formula": "CaTe", "space_group": "Fm-3m", "share_of_atoms": 0.133, "formation_energy_eV_per_atom": -1.927, "structure_is_from": "the Materials Project"}, {"formula": "YTe", "space_group": "P6_3/mmc", "share_of_atoms": 0.133, "formation_energy_eV_per_atom": -1.578, "structure_is_by_analogy": true}], "energy_above_that_mixture_meV_per_atom": 24}, "structure": {"cell": {"a": 12.264}, "sites": [["Ca", "4a", 0, 0, 0], ["Y", "24d", 0, 0.25, 0.25], ["Te", "8c", 0.25, 0.25, 0.25], ["Te", "24e", 0.2565, 0, 0]], "relaxed_in": "r²SCAN+rVV10", "before_relaxation": {"source": "a calculated one from the Alexandria database", "space_group": "Fm-3m", "cell": {"a": 12.338}, "sites": [["Ca", "4a", 0, 0, 0], ["Y", "24d", 0, 0.25, 0.25], ["Te", "8c", 0.25, 0.25, 0.25], ["Te", "24e", 0.2568, 0, 0]]}}, "notes_on_the_results": {"notes": ["Through its 6 Te, Ca shares edges with 12 Y. Through its 6 Te, Y shares edges with 2 Ca and 8 Y, and corners with 6 Y (Y–Te–Y 177 to 180°).", "The YTe in the mixture lies 35 meV per atom below a measured form, which is in space group Fm-3m (COD 9008769).", "The relaxed crystal is itself among the listed phases, one from Alexandria.", "No lower state came from starting with parallel spins."]}, "run_times": {"relaxation_and_ground_state": ["The learned potential PET-MAD, first guess at the structure, which DFT may not use (15 atoms): 9 s on 4 vCPUs (Intel Xeon).", "r²SCAN+rVV10 single point, 5 runs (15 atoms): from 8 s (4×4×4 k-mesh, light settings) to 53 s (4×4×4 k-mesh, spin-polarised, light settings) on 4 vCPUs, summing to 93 s.", "r²SCAN+rVV10 relaxation (15 atoms, 5×5×5 k-mesh, 5 steps): 14 s on 4 vCPUs (Intel Xeon 6975P-C).", "r²SCAN+rVV10 single point with band energies (15 atoms, 5×5×5 k-mesh, bands at 29 k-points): 15 s on 4 vCPUs (Intel Xeon 6975P-C).", "r²SCAN+rVV10 single point with density of states (15 atoms, 4×4×4 k-mesh, 8×8×8 k-mesh for the density of states): 15 s on 4 vCPUs (Intel Xeon 6975P-C).", "r²SCAN+rVV10+SOC single point with density of states (15 atoms, 4×4×4 k-mesh, 8×8×8 k-mesh for the density of states): 58 s on 4 vCPUs (Intel Xeon 6975P-C).", "Together these used 14 vCPU-minutes."]}}